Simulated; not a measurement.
{"formula": "YbFe4Al8", "space_group": "I4/mmm", "property": "orbital make-up of the electronic states", "method": {"name": "r²SCAN, with Löwdin's projections of the states", "program": "our DFT code", "known_error": "In our tests on 61 crystals, our DFT code and VASP agreed within 0.05 eV on a centre and 1 point on a share nine times in ten, but another choice of orbitals often changes a share by 10 to 60% of itself, and typically moves a centre by 0.1 eV, or by 0.3 for an early metal's d and 0.7 for a metal's p."}, "notes": ["Our DFT code projects the states on free atoms' orbitals, made orthogonal by Löwdin's method, and our own script averages over energy, so counts and shares are approximate.", "A shell's centre is the mean energy of the middle 80% of its filled states, over all its element's atoms, and its marks are the means around their 10% and 90% points. Its count includes its share of the bonds, so a formally empty shell has one too.", "Energies are from the Fermi level, and states are counted down to −12 eV, or −17 for Yb 5d and Al 3p. A shell may have gaps between its marks, so its centre is a mean and needn't be a level. Weight in a distant band can pull a mark far out, and the centre too.", "Densities of states are of both spins, and are converged to about 5%, except beside narrow peaks and in dips. Those at the Fermi level are averaged over about 0.1 eV, so beside a steep edge they take in its tail.", "The rest of the states lies in shells that aren't named, such as most elements' outer s, or in no orbital, as between the atoms. Most metals' empty p shells aren't projected on, so their neighbours' counts and shares take in part of that weight.", "The d shell of Yb is wide enough to take in part of the neighbours' states, so its weight in the filled states and at the Fermi level can be too high.", "These states are calculated without spin–orbit coupling, which would split Yb 4f.", "The remaining notes are on the crystal's structure and ground state.", "r²SCAN binds trivalent Yb too weakly, by about 0.6 eV for each Yb atom beyond its usual error, and divalent YbCl₂ by 0.4, in our tests against measurement. It also puts Yb's filled 4f levels too high, which narrows the gap of a compound of divalent Yb or closes it.", "r²SCAN can give a metal moments that are too large, or that the real one lacks, and can choose the wrong order."], "structure": {"cell": {"a": 8.706, "c": 4.998}, "sites": [["Yb", "2a", 0, 0, 0], ["Fe", "8f", 0.25, 0.25, 0.25], ["Al", "8i", 0.3394, 0, 0], ["Al", "8j", 0.277, 0.5, 0]], "relaxed_in": "r²SCAN", "starting_structure": "a calculated one from the Materials Project"}, "values": {"filled_shells": {"Yb 5d": {"electrons_per_atom": 2.4, "centre_eV": -3.2, "lower_mark_eV": -7.7, "upper_mark_eV": -0.6}, "Yb 4f": {"electrons_per_atom": 13.7, "centre_eV": -0.41, "lower_mark_eV": -0.6, "upper_mark_eV": -0.2}, "Fe 3d": {"electrons_per_atom": 6.9, "centre_eV": -2.32, "lower_mark_eV": -4.2, "upper_mark_eV": -0.7}, "Al 3p": {"electrons_per_atom": 2.2, "centre_eV": -3.79, "lower_mark_eV": -7.9, "upper_mark_eV": -1.0}}, "states_at_the_fermi_level_per_eV_per_atom": 0.54, "mean_states_per_eV_per_atom_in_ranges_from_the_fermi_level": {"−1.5 to 0 eV": 1.29, "−0.3 to 0 eV": 1.18, "0 to 0.3 eV": 0.52, "0 to 1.5 eV": 0.45}, "shares_at_the_fermi_level_percent": {"Fe 3d": 48, "Al 3p": 21, "Yb 4f": 19, "Yb 5d": 6, "the rest": 7}, "states_at_the_fermi_level_per_eV_per_atom_of_its_element": {"Yb 5d": 0.4, "Yb 4f": 1.31, "Fe 3d": 0.83, "Al 3p": 0.18}}, "ground_state": {"method": "r²SCAN", "program": "our DFT code", "energy_above_hull_meV_per_atom": 0, "magnetic_order": "ferromagnetic"}, "notes_on_the_results": {"notes": ["Within 1.5 eV of the Fermi level the density of states, per eV and atom and averaged over about 0.1 eV, is highest (3.50) at −0.45 eV. It stays above half of that from −0.58 to −0.23 eV. Within 1.5 eV of the Fermi level it is lowest (0.40) at +0.60 eV.", "The remaining notes are on the crystal's structure and ground state.", "Spin–orbit coupling takes the ground state's density of states at the Fermi level from 0.54 to 0.68 per eV per atom."]}, "run_times": {"this_property": ["Our DFT code, r²SCAN single point with density of states (13 atoms, 8×8×8 k-mesh, 15×15×15 k-mesh for the density of states, spin-polarised): 88 s on 16 vCPUs (AMD EPYC)."]}}